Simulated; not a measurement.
{"formula": "Zn2CrO4", "space_group": "Imma", "property": "lattice thermal conductivity", "of": {"temperature_K": 300}, "method": {"name": "harmonic phonons by finite displacements in r²SCAN+U", "program": "Our DFT code for the forces and phonopy 4.13 for the interpolation, with our own scripts for the force constants and sums", "known_error": "In our tests of r²SCAN, 11 of 136 crystals with a measured structure had an imaginary mode, and in 7 crystals whose lowest mode was at 20i to 73i cm⁻¹, VASP's lay within 9 cm⁻¹ of it."}, "notes": ["The electrons are smeared by 0.15 eV, which weakens any anomaly that comes from the Fermi surface.", "r²SCAN can invent an imaginary mode in a magnetic metal: in our test it gave a stable ferromagnet (hcp Co) a large one, in two programs.", "The k-points can move a metal's low modes far: in our tests a denser mesh raised one by half in one metal, and made a large imaginary one real in another.", "Wavevectors q are in the reciprocal axes of the conventional cell.", "The remaining notes are on the crystal's structure and ground state.", "r²SCAN+U can choose the wrong magnetic order, or give one to a crystal that really has none."], "caution": "Some of these results are doubtful; see the notes after them.", "values": {"conductivity_W_per_m_K": null}, "structure": {"cell": {"a": 5.827, "b": 5.881, "c": 8.493}, "sites": [["Zn", "4c", 0.25, 0.25, 0.25], ["Zn", "4e", 0, 0.25, 0.6356], ["Cr", "4a", 0, 0, 0], ["O", "8h", 0, 0.0121, 0.223], ["O", "8i", 0.2236, 0.25, 0.999]], "relaxed_in": "r²SCAN+U (U = 1 eV on Cr)", "starting_structure": "a calculated one from the Alexandria database"}, "ground_state": {"method": "r²SCAN+U", "program": "our DFT code", "energy_above_hull_meV_per_atom": 64, "magnetic_order": "ferromagnetic"}, "notes_on_the_results": {"notes": ["No conductivity was calculated, since the Boltzmann equation needs every phonon to be real.", "The imaginary modes weren't calculated again with more k-points, although too few can make one where the bands are steep.", "There are imaginary modes at 5 of the 5 wavevectors that were calculated. The lowest calculated mode is 1078i cm⁻¹ at the zone-boundary point q = (0, 0, 1). It has 95% of its kinetic energy on O, and moves the atoms mostly along a. O moves furthest. So the crystal, as calculated, would distort at 0 K. But the noise in the force constants is put at 2.11 eV/Å², far above the usual. With a Hubbard U that can mean that the slightest shifts rearrange the electrons, so that the forces aren't proportional to them. The size of that frequency then means little.", "With a Hubbard U, so large an imaginary mode, beside unusually noisy force constants, probably means that the electrons' calculated state is itself unstable, or nearly so, to an order of charges or orbitals that its cell or symmetry leaves out. It then doesn't show that the real crystal distorts. So none of its frequencies counts as a value.", "The remaining notes are on the crystal's structure and ground state.", "The crystal comes out as a metal with its U, which suits insulators: a U favours moments, and an order of charges or orbitals that would open a gap can be missed."]}, "run_times": {"this_property": ["Our DFT code, r²SCAN+U single point, 65 runs (spin-polarised): from 17 s (14 atoms, 384 k-points) to 3.4 min (28 atoms, 192 k-points) on 16 vCPUs (AMD EPYC), summing to 2.4 h.", "phonopy, phonon spectrum and thermal properties from given force constants (14 atoms): 2 s on 4 vCPUs (AMD EPYC).", "phonopy, phonon density of states from given force constants (14 atoms): 2 s on 4 vCPUs (AMD EPYC).", "Together these used 39 vCPU-hours."]}}